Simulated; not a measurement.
{"formula": "AgGaSiSe4", "space_group": "I-4", "property": "electric field gradients and quadrupole couplings", "method": {"name": "r²SCAN+rVV10", "program": "dft", "known_error": "In our tests on 74 crystals, 83 quadrupole couplings of various elements lay typically 10% from the measured ones, and within 25% four times in five, though small ones can be far off."}, "notes": ["The gradients are for atoms at rest. Vzz is the tensor's principal value of largest size. A coupling is the size of eQVzz/h, for the isotope's tabulated quadrupole moment Q (Stone, IAEA, INDC(NDS)-0833, 2021).", "The remaining notes are on the crystal's structure and ground state.", "r²SCAN+rVV10 puts Cu's and Ag's filled d levels too high, so such a compound's gap is typically 0.6 to 1.1 eV too narrow, and can close."], "caution": "Some of these results are doubtful; see the notes after them.", "values": {"sites": {"Ag": {"Vzz_1e21_V_per_m2": 3.51, "asymmetry": 0.0}, "Ga": {"Vzz_1e21_V_per_m2": -0.42, "asymmetry": 0.0, "Vzz_axis": "along c", "isotope": "69Ga", "quadrupole_coupling_size_MHz": 1.75, "highest_NQR_line_MHz": 0.876}, "Si": {"Vzz_1e21_V_per_m2": 0.9, "asymmetry": 0.0}, "Se": {"Vzz_1e21_V_per_m2": -24.3, "asymmetry": 0.85}}}, "structure": {"cell": {"a": 5.913, "c": 9.972}, "sites": [["Ag", "2a", 0, 0, 0], ["Ga", "2b", 0, 0, 0.5], ["Si", "2c", 0, 0.5, 0.25], ["Se", "8g", 0.2249, 0.2444, 0.3587]], "relaxed_in": "r²SCAN+rVV10", "starting_structure": "a calculated one from the Alexandria database"}, "ground_state": {"method": "r²SCAN+rVV10", "program": "dft", "energy_above_hull_meV_per_atom": 0, "magnetic_order": "none"}, "notes_on_the_results": {"notes": ["By Löwdin's projections, Ga's p orbital along the axis of Vzz holds 0.58 electrons, and the two across it 0.57 each on average. These counts move charge from anions to cations, so they compare only between sites with like neighbours, and to about 0.03 electron. In our tests an imbalance of under 0.2 electron followed the gradient poorly.", "Where the asymmetry is near 1, Vzz's sign and axis say little."]}, "run_times": {"this_property": ["r²SCAN+rVV10 single point with electric field gradients (7 atoms, 245 k-points): 27 s on 4 vCPUs (AMD EPYC).", "r²SCAN+rVV10 single point (7 atoms, 245 k-points): 34 s on 4 vCPUs (AMD EPYC).", "Together these used 4.1 vCPU-minutes."]}}